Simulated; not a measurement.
{"formula": "YNi4Al", "space_group": "F-43m", "property": "Bader charges", "method": {"name": "r²SCAN, with Bader's analysis of the density", "program": "our DFT code", "known_error": "In our tests on over 100 crystals, our DFT code's and VASP's mean charges of an element differed by 0.01 e in the median, and by about 0.3 e at most, in perchlorates, where our DFT code's match a calculation with all the electrons."}, "notes": ["A Bader charge is not an oxidation state: in a salt it's usually smaller, and in an alloy it also counts how the atoms share the space.", "Our own script averages the atoms' charges, and gives any maximum of the density on a bond between two like atoms of a non-metal or metalloid to those atoms.", "Electrons between the atoms, as in an electride, count as an atom's unless the density has a maximum there."], "values": {"mean_charges_e": {"Y": 1.56, "Ni": -0.59, "Al": 0.82}, "mean_basin_volumes_Å3": {"Y": 13.3, "Ni": 13.8, "Al": 12.2}}, "structure": {"cell": {"a": 6.864}, "sites": [["Y", "4a", 0, 0, 0], ["Ni", "16e", 0.6233, 0.6233, 0.6233], ["Al", "4c", 0.25, 0.25, 0.25]], "relaxed_in": "r²SCAN", "starting_structure": "a calculated one from the Alexandria database"}, "ground_state": {"method": "r²SCAN", "program": "our DFT code", "energy_above_hull_meV_per_atom": 94, "magnetic_order": "none"}, "notes_on_the_results": {"notes": ["The remaining notes are on the crystal's structure and ground state.", "The crystal lies 94 meV per atom above another structure of this formula, one built by analogy with a form of TbNi₄Al, in space group Cmmm."]}, "run_times": {"this_property": ["Our DFT code, r²SCAN single point with Bader charges (6 atoms, 10×10×10 k-mesh): 7 s on 4 vCPUs (AMD EPYC)."]}}